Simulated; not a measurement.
{"molecule": "IrCp(PF3)", "what": "The cross section and rate for the ionisation of (cyclopentadienyl)(trifluorophosphine)iridium by electrons, with its polarisability, in the gas", "formula": "C5H5F3IrP", "ligands": {"Cp": "cyclopentadienyl", "PF3": "trifluorophosphine"}, "about": "Each species is calculated as one molecule in vacuum, in its lowest form found. Molecules are chosen to fill series, and some have never been made.", "series": ["The ions of MCp(PF3), in the gas", "The ions of Ir(PF3)X, in the gas", "The ions of IrCpL (L neutral), in the gas"], "method": {"structure": "The lowest form found of the neutral, a triplet, from starts that the learned potential OrbMol-v2 proposed. It was relaxed in ωB97X-D3(BJ), in PySCF.", "cross_section": "The binary-encounter-Bethe (BEB) model of Kim and Rudd (Phys. Rev. A 50, 3954), a formula with no fitted constant, on the binding and kinetic energies of Hartree–Fock orbitals from PySCF 2.15.1. Those are in def2-TZVP. The level with the largest share (91%) of the orbital that ωB97X-D3(BJ)'s ion lacks is moved to ωB97M-V's vertical ionisation energy, as is any that lies above that, and the others keep Hartree–Fock's energies, which are often too deep. The rates depend strongly on those levels, so they're rougher than the peak. It's the total over all the ions that a collision gives, but leaves out excitation followed by autoionisation. Orbitals of like energies are listed together. Atoms beyond Ne have that basis uncontracted, and SBKJC core potentials, after Huo and Kim (Chem. Phys. Lett. 319, 576). Ionisation from those cores is left out.", "on_G₀W₀'s_levels": "The same sum, on ωB97X-D3(BJ)'s orbitals in that basis, with their binding energies from PySCF's G₀W₀ (density-fitted, by analytic continuation), and with no level moved. Each estimates a band of the photoelectron spectrum, without spin–orbit coupling, though beyond about 20 eV a real band often breaks up into satellites. Levels that DFT puts deeper than 40 eV only keep DFT's energies, and are marked so. A level's make-up is Löwdin's, in the free atoms' orbitals. Each spin has levels of its own, which only roughly stand for the ion's multiplets.", "dipole_and_polarisability": "ωB97M-V without its VV10 term, in PySCF, with all electrons in x2c-TZVPPall and diffuse functions. The polarisability is the electronic part alone, from the dipole in small static fields."}, "checks_against_measurements": ["On 1 measured peak cross section of a transition metal's compound, BEB on Hartree–Fock's levels is off by 0.30 Å² (2.0%), but that is too few to judge. BEB on G₀W₀'s levels is off by 9.7%.", "The rates, and the cross sections away from the peak, aren't checked.", "On 23 measured first photoelectron bands of transition metals' compounds (mostly closed shells), G₀W₀ is off by a mean of 0.25 eV (2.6%) and at most 0.7 eV, which passes the limit of 5% that was set beforehand. Their deeper levels aren't checked.", "On 16 measured polarisabilities (of hydrides, halides, three metallocenes and OsO4), ωB97M-V is off by a mean of 0.31 Å³ (3.6%), which passes the limit of 6% that was set beforehand, as do its trends. It had no case like this one, so this counts as unchecked."], "doubts": ["Some of these results are doubtful; see the notes after them."], "vertical_ionisation_energy_eV": {"ωB97M-V": 7.22, "PBE0-D3(BJ)": 7.23, "r²SCAN-D4": 7.28, "B2GP-PLYP-D3(BJ)": 7.2}, "Hartree–Fock_orbitals_[binding_eV,kinetic_eV,electrons]": [[7.8, 30.7, 1, "moved to the ionisation energy"], [8.1, 35.5, 1], [9.3, 39.1, 1], [9.8, 46.6, 1], [10.6, 40.7, 1], [10.6, 46.7, 1], [11.0, 53.3, 1], [11.2, 44.8, 1], [11.8, 53.5, 2], [12.1, 49.1, 1], [13.0, 49.3, 1], [14.2, 39.7, 1], [14.9, 37.5, 4], [15.0, 36.7, 1], [15.8, 33.0, 3], [16.1, 34.6, 1], [16.3, 38.6, 1], [16.7, 43.0, 1], [18.1, 90.1, 3], [18.4, 88.4, 3], [19.6, 81.3, 4], [20.0, 27.5, 2], [20.8, 37.3, 3], [20.8, 40.2, 1], [21.0, 62.1, 2], [21.4, 74.6, 4], [25.0, 62.0, 2], [26.9, 41.3, 4], [32.7, 37.9, 2], [44.4, 104.8, 4], [45.9, 92.6, 2], [65.1, 60.3, 3], [67.8, 59.9, 3], [113.9, 45.7, 2], [306.5, 435.9, 10], [716.6, 1013.4, 6]], "BEB_cross_section_Å²": {"8 eV": 0.114, "10 eV": 0.674, "12 eV": 1.6, "15 eV": 3.39, "20 eV": 6.92, "30 eV": 13.2, "50 eV": 18.9, "70 eV": 20.6, "100 eV": 20.6, "200 eV": 17.1, "500 eV": 10.5, "1000 eV": 6.48}, "its_peak": {"eV": 84, "Å²": 20.8}, "BEB_rate_coefficient_for_Maxwellian_electrons_m³_per_s": {"kT = 2 eV": {"value": 9e-16, "with_the_methods'_highest_and_lowest_ionisation_energies": [8.9e-16, 9.1e-16]}, "kT = 3 eV": {"value": 5.4e-15, "with_the_methods'_highest_and_lowest_ionisation_energies": [5.3e-15, 5.4e-15]}, "kT = 5 eV": {"value": 2.9e-14, "with_the_methods'_highest_and_lowest_ionisation_energies": [2.9e-14, 2.9e-14]}, "kT = 10 eV": {"value": 1.4e-13, "with_the_methods'_highest_and_lowest_ionisation_energies": [1.4e-13, 1.4e-13]}}, "on_G₀W₀'s_levels": {"G₀W₀_levels_[binding_eV,kinetic_eV,electrons,make-up]": [[7.3, 36.2, 1, "40% C 2p, 25% Ir 5d"], [7.5, 42.2, 1, "54% C 2p, 32% Ir 5d"], [8.1, 52.0, 1, "80% Ir 5d"], [8.6, 48.8, 1, "70% Ir 5d, 21% C 2p"], [8.8, 51.7, 1, "77% Ir 5d"], [9.2, 54.0, 2, "86% Ir 5d"], [9.8, 54.0, 1, "83% Ir 5d"], [10.1, 37.4, 1, "69% C 2p"], [10.4, 40.6, 1, "58% C 2p, 38% Ir 5d"], [10.7, 42.0, 1, "50% C 2p, 29% Ir 5d"], [11.2, 44.8, 1, "48% C 2p, 46% Ir 5d"], [12.9, 49.1, 1, "30% C 2p, 24% F 2p"], [13.2, 49.4, 1, "34% C 2p, 21% F 2p"], [13.7, 37.2, 4, "77% C 2p"], [14.5, 34.4, 3, "67% C 2p, 22% H 1s"], [14.7, 37.1, 1, "62% C 2p, 24% H 1s"], [14.8, 42.4, 2, "55% C 2p, 24% F 2p"], [15.3, 92.7, 2, "100% F 2p"], [15.7, 87.1, 4, "94% F 2p"], [16.9, 81.7, 4, "98% F 2p"], [18.2, 58.3, 2, "64% F 2p"], [18.5, 37.9, 5, "45% C 2p, 22% C 2s"], [18.6, 51.4, 2, "42% F 2p, 26% C 2p"], [18.7, 61.7, 1, "59% F 2p"], [18.9, 74.9, 2, "81% F 2p"], [22.1, 61.5, 2, "56% F 2p, 25% P 3s"], [23.2, 42.2, 4, "55% C 2s, 29% C 2p"], [27.7, 38.5, 2, "62% C 2s, 25% C 2p"], [37.7, 105.5, 4, "88% F 2s"], [39.2, 90.1, 2, "75% F 2s"], [59.0, 60.6, 4, "99% Ir 5p", "DFT's"], [60.1, 60.3, 2, "98% Ir 5p", "DFT's"], [102.6, 46.7, 2, "97% Ir 5s", "DFT's"], [280.6, 435.5, 10, "99% C 1s", "DFT's"], [674.6, 1012.8, 6, "100% F 1s", "DFT's"]], "BEB_cross_section_Å²": {"8 eV": 0.149, "10 eV": 1.06, "12 eV": 2.56, "15 eV": 4.96, "20 eV": 9.68, "30 eV": 17.0, "50 eV": 23.3, "70 eV": 24.9, "100 eV": 24.6, "200 eV": 20.2, "500 eV": 12.2, "1000 eV": 7.5}, "its_peak": {"eV": 79, "Å²": 25.0}, "BEB_rate_coefficient_for_Maxwellian_electrons_m³_per_s": {"kT = 2 eV": 1.3e-15, "kT = 3 eV": 7.8e-15, "kT = 5 eV": 4e-14, "kT = 10 eV": 1.8e-13}, "agreement": "Its first level, at 7.27 eV, is within 1% of ωB97M-V's vertical ionisation energy without its spin–orbit shift. Its peak is 20% above that on Hartree–Fock's levels, and its rate at kT = 3 eV is 46% above theirs."}, "in_ωB97M-V": {"dipole_moment_D": 3.15, "mean_polarisability_Å³": 17.2}, "atoms_in_ωB97X-D3(BJ)_Å": "Ir 0.000 0.000 0.000; C 1.403 1.674 0.659; C 0.965 0.953 1.809; C 1.419 -0.402 1.683; C 2.157 -0.504 0.456; C 2.139 0.773 -0.178; H 1.215 2.727 0.454; H 0.390 1.363 2.638; H 1.281 -1.196 2.416; H 2.648 -1.399 0.075; H 2.607 1.022 -1.129; F -1.341 -0.257 -2.947; P -1.123 0.661 -1.696; F -2.602 1.164 -1.564; F -0.553 1.907 -2.458", "notes_on_the_results": {"doubts": ["The singlet of IrCp(PF3) lies too close to its triplet to be sure of its spin."]}, "run_times": ["ωB97X-D3(BJ) relaxations of a neutral species, with its vibrations, and its single points in four functionals and with spin–orbit coupling, and its ions at that structure, its Hartree–Fock orbitals and its dipole in small fields, in PySCF (15 atoms): 2,119 s on 16 vCPUs (AMD EPYC).", "ωB97X-D3(BJ) single points of a neutral and its cation, with the neutral's Hartree–Fock orbitals and G0W0 levels, in PySCF (15 atoms): 369 s on 16 vCPUs (AMD EPYC)."]}